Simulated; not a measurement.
{"film": "amorphous In–Ga–Zn oxide (In:Ga:Zn = 3:1:2)", "defect": "an oxygen vacancy", "method": "Plane-wave PAW DFT in VASP 6.6.1, with the potentials In_d, Ga_d_GW, Zn, O and H, at 450 eV, in a periodic amorphous cell of about 72 metal atoms, made self-consistent at the one k-point (¼, ¼, ¼). Each run begins with a rough one in PBEsol, which in a charged cell gives a BRMIX warning, as it starts from neutral atoms. Every run is a single point at a structure that r²SCAN relaxed in our DFT code, in a cell that a learned potential had quenched. A defect's structure is a minimum from a search about one site. It needn't be the lowest there, nor its charge the stable one. The cell has one defect for about 100 O, and a uniform background cancels any charge. Its O are matched to the perfect film's by the least movement, which also names any vacant site, and a distance from the defect is from the nearest of that site and its H. r²SCAN and LAK are meta-GGAs, and HSE06 is a screened hybrid. A hyperfine coupling, as ESR or ENDOR sees it, is between the cell's one unpaired electron and a nucleus, with the atoms at rest, scalar relativity and no spin–orbit coupling. It has an isotropic (Fermi contact) part and a dipolar one, and its principal values include both. The core's polarisation is included for O, and left out for the metals. The nuclear g-factors are 5.586 for ¹H, −0.758 for ¹⁷O, 1.231 for ¹¹⁵In, 1.344 for ⁶⁹Ga and 0.350 for ⁶⁷Zn, from PySCF's table. An atom's spin is that within its own sphere, so the atoms' spins add up to less than one, and H's small sphere holds only about 37% of a neutral H atom's. The spread is the share of the atoms over which the spin lies, by the participation ratio of their spins' sizes. The pattern's standard deviation is that in field of all the ESR lines together, resolved splittings included, from the couplings of all the cell's In, Ga and H, taken as those isotopes, over all directions, at a g of 2 and in a much greater field. It isn't one line's width, and where one nucleus gives most of it, ESR may see separate lines. In, Ga and Zn count as bonded to O within 2.65, 2.35 and 2.5 Å, and to H within 2.45, 2.2 and 2.25, and H to O within 1.3.", "film's_making": "The film is modelled by 7 cubic, periodic and stoichiometric cells of 168 atoms, with no surface and no hydrogen of their own. A learned potential cooled each from a melt, at 10 K/ps from 1,900 to 700 K, at no pressure. 1 more of this film's cells was dropped for beginning to crystallise. r²SCAN relaxed the cells to zero pressure, though a cube keeps a shear stress of about 1 GPa, and aged them: it put a vacancy (neutral, and +2) or a proton at each O, or a hydride beside each metal atom, relaxed, undid that and relaxed again, and kept any form that was over 0.04 eV lower with no O–O or metal–metal bond. A wider search can still find lower ones. A sputtered or ALD film isn't made so, and its structure may differ.", "known_errors": "Such a form is almost never the stable one, and many sites have none. Of about 2,100, 99% lay over the mean of the two neighbouring charges in HSE06, and a neutral H atom by 1.7 to 3.2 eV. In eight small radicals in r²SCAN, each element's largest principal values were on average within 3% of those of PySCF with all electrons. In another, whose spin lies in a p orbital of O, r²SCAN's isotropic part there was 50% too large, and HSE06's 4%. At a Zn with spin in its d shell, the core's term that is left out can exceed the isotropic coupling. In six defects' cells in r²SCAN, four k-points moved the largest isotropic coupling by at most 3%, though in three the gap closed, so a larger cell, which wasn't tried, might not hold the electron so. LAK's and HSE06's values are at r²SCAN's structure, and would differ at their own. No second code has repeated a film.", "lab_check": "Against the largest principal values at ten nuclei, of interstitial Zn in ZnSe, H in CaF₂, muonium in MgO and the radicals ZnH, GaO and InO, HSE06's median miss was 5%, with eight within 30%, which passes our bars of 15% and three quarters. r²SCAN's was 5%, and LAK's 6%. But the only Ga and In among them, in GaO and InO, were 46 and 68% too small in HSE06, 30 and 44% in r²SCAN, and 10 and 12% in LAK. We found no measured coupling of a vacancy, or in a film.", "series": "Hyperfine couplings: oxygen vacancies in amorphous In–Ga–Zn oxide (In:Ga:Zn = 3:1:2)", "cell": {"name": "cell 1, site 101", "atoms_with_no_defect": "In36 Ga12 Zn24 O96", "side_Å": 12.97, "film's_density_g/cm³": 6.19}, "charge": "+1", "metals_about_the_vacant_site_in_the_perfect_film": "In2Ga", "atoms_within_4_Å_of_the_defect_or_described_below,_by_their_numbers_in_this_cell,_xyz_in_Å": "the vacant site: 0.00 0.00 0.00; In 19: -1.34 -0.89 -1.04; In 11: -0.48 0.34 2.00; O 94: 1.28 1.27 1.34; Ga 36: 1.61 1.55 -0.42; O 122: 2.13 0.25 -1.56; O 112: -1.83 0.92 -1.84; O 152: -1.33 2.29 1.26; O 151: 0.52 2.94 -1.05; O 147: -0.25 -1.38 -2.89; In 8: -1.64 2.76 -0.78; O 137: -1.31 -2.95 -0.71; O 105: 1.48 -2.92 1.19; O 97: 0.56 -1.01 3.34; O 101: -3.30 -1.29 0.08; O 103: -2.44 0.01 2.60; In 12: 1.38 -0.18 -3.45; In 10: 0.48 3.14 2.37; Zn 62: -3.01 -1.75 1.91; In 30: -1.66 1.53 -3.91; In 3: -0.18 -3.17 -3.90", "about_this_form": ["In r²SCAN this form's highest filled level lies over the conduction edge or within 0.6 eV of it, so in a larger cell the band may take its electrons."], "electrons": "one more than O²⁻, OH⁻, H⁻ and H₂ need", "spin's_spread": {"r²SCAN": 0.068, "LAK": 0.063, "HSE06": 0.054}, "atom_with_the_most_spin_in_its_sphere": {"r²SCAN": "In 19", "LAK": "In 19", "HSE06": "In 19"}, "nuclei,_which_are_any_H_and_the_atoms_with_the_most_spin_or_contact_density": [{"nucleus": "¹¹⁵In of atom 19", "neighbours": "O at 2.05, 2.08, 2.20 and 2.29 Å; nearest metal In at 3.23 Å", "from_the_defect_Å": 1.92, "in_the_perfect_film": "O at 2.06, 2.06, 2.10, 2.19 and 2.29 Å; nearest metal In at 3.22 Å", "moved_from_there_Å": 0.2, "spin_in_s,_p_and_d": {"r²SCAN": "0.053 0.053 0.014", "LAK": "0.055 0.061 0.013", "HSE06": "0.064 0.056 0.015"}, "isotropic_coupling_MHz": {"r²SCAN": 1593, "LAK": 1599, "HSE06": 1761}, "principal_values_MHz": {"r²SCAN": [1528, 1535, 1715], "LAK": [1528, 1532, 1738], "HSE06": [1692, 1695, 1898]}}, {"nucleus": "¹¹⁵In of atom 11", "neighbours": "O at 2.08, 2.10, 2.17, 2.17 and 2.25 Å; nearest metal In at 2.98 Å", "from_the_defect_Å": 2.09, "in_the_perfect_film": "O at 2.10, 2.10, 2.17, 2.18, 2.20 and 2.25 Å; nearest metal In at 2.97 Å", "moved_from_there_Å": 0.11, "spin_in_s,_p_and_d": {"r²SCAN": "0.033 0.038 0.012", "LAK": "0.034 0.042 0.012", "HSE06": "0.038 0.039 0.013"}, "isotropic_coupling_MHz": {"r²SCAN": 962, "LAK": 952, "HSE06": 1043}, "principal_values_MHz": {"r²SCAN": [914, 918, 1054], "LAK": [899, 901, 1055], "HSE06": [991, 994, 1144]}}, {"nucleus": "¹⁷O of atom 137", "neighbours_(and_how_many_O_each_metal_has)": "In at 2.08 Å (5 O), In at 2.08 Å (4 O), In at 2.18 Å (5 O)", "from_the_defect_Å": 3.31, "in_the_perfect_film": "In at 2.08 Å (5 O), In at 2.10 Å (5 O), In at 2.16 Å (5 O)", "moved_from_there_Å": 0.12, "spin_in_s,_p_and_d": {"r²SCAN": "0.004 0.055 0.000", "LAK": "0.004 0.059 0.000", "HSE06": "0.005 0.054 0.000"}, "isotropic_coupling_MHz": {"r²SCAN": -37.3, "LAK": -38.3, "HSE06": -38.7}, "principal_values_MHz": {"r²SCAN": [-26.5, -26.9, -58.7], "LAK": [-27.5, -27.9, -59.5], "HSE06": [-27.7, -28.1, -60.4]}}, {"nucleus": "¹⁷O of atom 112", "neighbours_(and_how_many_O_each_metal_has)": "In at 2.05 Å (4 O), In at 2.13 Å (6 O), In at 2.16 Å (5 O)", "from_the_defect_Å": 2.76, "in_the_perfect_film": "In at 2.06 Å (5 O), In at 2.11 Å (5 O), In at 2.14 Å (6 O)", "moved_from_there_Å": 0.26, "spin_in_s,_p_and_d": {"r²SCAN": "0.005 0.053 0.000", "LAK": "0.005 0.056 0.000", "HSE06": "0.006 0.054 0.000"}, "isotropic_coupling_MHz": {"r²SCAN": -46.2, "LAK": -47.3, "HSE06": -48.0}, "principal_values_MHz": {"r²SCAN": [-35.8, -36.3, -66.6], "LAK": [-37.2, -37.4, -67.3], "HSE06": [-36.9, -37.4, -69.5]}}, {"nucleus": "¹¹⁵In of atom 30", "neighbours": "O at 2.08, 2.14, 2.16, 2.18 and 2.25 Å; nearest metal In at 3.27 Å", "from_the_defect_Å": 4.51, "in_the_perfect_film": "O at 2.09, 2.11, 2.15, 2.19 and 2.23 Å; nearest metal In at 3.29 Å", "moved_from_there_Å": 0.05, "spin_in_s,_p_and_d": {"r²SCAN": "0.005 0.002 0.001", "LAK": "0.004 0.002 0.001", "HSE06": "0.004 0.002 0.001"}, "isotropic_coupling_MHz": {"r²SCAN": 141, "LAK": 113, "HSE06": 118}, "principal_values_MHz": {"r²SCAN": [138, 139, 146], "LAK": [110, 111, 119], "HSE06": [115, 116, 124]}}, {"nucleus": "¹¹⁵In of atom 3", "neighbours": "O at 2.05, 2.06, 2.10 and 2.15 Å; nearest metal Zn at 3.22 Å", "from_the_defect_Å": 5.03, "in_the_perfect_film": "O at 2.05, 2.05, 2.11 and 2.15 Å; nearest metal Zn at 3.20 Å", "moved_from_there_Å": 0.06, "spin_in_s,_p_and_d": {"r²SCAN": "0.002 0.001 0.000", "LAK": "0.002 0.001 0.000", "HSE06": "0.002 0.001 0.000"}, "isotropic_coupling_MHz": {"r²SCAN": 77.5, "LAK": 56.9, "HSE06": 61.8}, "principal_values_MHz": {"r²SCAN": [76.4, 76.7, 79.4], "LAK": [55.8, 56.1, 58.7], "HSE06": [60.6, 61.0, 63.7]}}], "ESR_pattern's_standard_deviation_mT": {"whole": {"r²SCAN": 192.5, "LAK": 192.0, "HSE06": 211.1}, "without_the_nucleus_that_adds_most": {"r²SCAN": 101.3, "LAK": 99.3, "HSE06": 108.7}}, "run_times": ["r²SCAN single point with spin, and hyperfine couplings, in VASP (167 atoms): 1,942 s on 16 vCPUs (Intel Xeon).", "LAK single point with spin, and hyperfine couplings, in VASP (167 atoms): 1,775 s on 16 vCPUs (Intel Xeon).", "HSE06 single point with spin, and hyperfine couplings, in VASP (167 atoms): 3,829 s on 32 vCPUs (AMD EPYC)."]}